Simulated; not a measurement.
{"formula": "Li2Ba2UN4", "space_group": "C2/m", "property": "spin–orbit splittings at the band edges", "method": {"name": "r²SCAN with spin–orbit coupling", "program": "dft", "known_error": "In our tests on 11 semiconductors with no atom heavier than tellurium, r²SCAN's split-off energies were typically 5% under the measured ones (in Carrier and Wei, arXiv:cond-mat/0403409), while its gaps are usually too narrow, and its spin splittings have had only one test against measurement (Sakano et al., arXiv:1205.3005)."}, "notes": ["The bands, and so the gap, were made self-consistent with spin–orbit coupling, with no atom moved.", "The crystal has an inversion, which with time reversal keeps every level twofold, so no band's spins are split.", "Coordinates of k are in the reciprocal axes of the conventional cell.", "The remaining notes are on the crystal's structure and ground state.", "In our tests against measurement, r²SCAN bound U₂N₃ too strongly, by 0.12 to 0.15 eV per atom, though it had UN's formation energy right.", "The gap in r²SCAN is typically 20 to 30% too narrow, by our tests."], "structure": {"cell": {"a": 12.449, "b": 3.579, "c": 6.41, "beta": 111.45}, "sites": [["Li", "4i", 0.3218, 0, 0.0126], ["Ba", "4i", 0.1445, 0, 0.5861], ["U", "2a", 0, 0, 0], ["N", "4i", 0.1832, 0, 0.145], ["N", "4i", 0.4855, 0, 0.214]], "relaxed_in": "r²SCAN", "starting_structure": "a calculated one from the Alexandria database"}, "values": {"r²SCAN_gap_without_the_coupling_eV": 1.31, "r²SCAN_gap_with_the_coupling_eV": 1.22, "valence_top_at": "zone-boundary point k = (1, 0, −0.5)", "conduction_bottom_at": "Γ", "valence_spin_splitting_meV": 0, "valence_spin_splitting_coefficient_α_eV_Å": 0, "conduction_spin_splitting_meV": 0, "conduction_spin_splitting_coefficient_α_eV_Å": 0}, "ground_state": {"method": "r²SCAN", "program": "dft", "energy_above_hull_meV_per_atom": 32, "magnetic_order": "none"}, "notes_on_the_results": {"notes": ["Without the coupling, neither edge is a threefold level that lies clear of the other bands, so no split-off energy is given."]}, "run_times": {"this_property": ["r²SCAN+SOC single point with band energies (9 atoms, 80 k-points, with a search for the band edges over many further k-points): 19 s on 16 vCPUs (Intel Xeon)."]}}